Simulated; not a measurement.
{"formula": "Ca7CuPt2O12", "space_group": "C2", "property": "orbital make-up of the electronic states", "method": {"name": "r²SCAN, with Löwdin's projections of the states", "program": "our DFT code", "known_error": "In our tests on 61 crystals, our DFT code and VASP agreed within 0.05 eV on a centre and 1 point on a share nine times in ten, but another choice of orbitals often changes a share by 10 to 60% of itself, and typically moves a centre by 0.1 eV, or by 0.3 for an early metal's d and 0.7 for a metal's p."}, "notes": ["Our DFT code projects the states on free atoms' orbitals, made orthogonal by Löwdin's method, and our own script averages over energy, so counts and shares are approximate.", "A shell's centre is the mean energy of the middle 80% of its filled states, over all its element's atoms, and its marks are the means around their 10% and 90% points. Its count includes its share of the bonds, so a formally empty shell has one too.", "What a shell has below the lowest energy that is counted, as in the 2s bands of N, O and F, is left out, so its count can be short.", "Energies are from the valence-band top, and states are counted down to −12 eV. A shell may have gaps between its marks, so its centre is a mean and needn't be a level. Weight in a distant band can pull a mark far out, and the centre too.", "The shares of the highest filled and the lowest empty state are means over any states that are degenerate with them. Those within 0.3 eV can differ, since a flatter band nearby can outweigh that state.", "The rest of the states lies in shells that aren't named, such as most elements' outer s, or in no orbital, as between the atoms. Most metals' empty p shells aren't projected on, so their neighbours' counts and shares take in part of that weight.", "The empty d shell of Ca is projected on for the shares, and not for the counts.", "The d shell of Ca is wide enough to take in part of the neighbours' states, so its weight in the filled states can be too high.", "These states are calculated without spin–orbit coupling, which would split Pt 5d.", "The remaining notes are on the crystal's structure and ground state.", "r²SCAN binds monovalent Cu in oxides too weakly against divalent Cu and the metal, by about 0.1 eV for each Cu atom in our test against measurement. So it makes Cu₂O unstable against CuO and Cu, though the real one is stable.", "r²SCAN can choose the wrong magnetic order, or give one to a crystal that really has none."], "caution": "The crystal's structure or ground state is in some doubt; see the notes after the results.", "structure": {"cell": {"a": 9.145, "b": 9.311, "c": 6.487, "beta": 91.1}, "sites": [["Ca", "2a", 0, 0, 0], ["Ca", "2a", 0, 0.3582, 0], ["Ca", "2b", 0, 0.2104, 0.5], ["Ca", "4c", 0.1808, 0.6836, 0.1341], ["Ca", "4c", 0.1867, 0.5415, 0.6322], ["Cu", "2b", 0, 0.8036, 0.5], ["Pt", "4c", 0.246, 0.8693, 0.75], ["O", "4c", 0.0641, 0.4741, 0.3034], ["O", "4c", 0.0557, 0.7645, 0.793], ["O", "4c", 0.1359, 0.0518, 0.6868], ["O", "4c", 0.1372, 0.1878, 0.1822], ["O", "4c", 0.2131, 0.8038, 0.456], ["O", "4c", 0.2375, 0.4274, 0.9505]], "relaxed_in": "r²SCAN", "starting_structure": "a measured one from the Crystallography Open Database"}, "values": {"filled_shells": {"Cu 3d": {"electrons_per_atom": 9.3, "centre_eV": -2.51, "lower_mark_eV": -4.8, "upper_mark_eV": -1.1}, "Pt 5d": {"electrons_per_atom": 7.6, "centre_eV": -3.97, "lower_mark_eV": -6.0, "upper_mark_eV": -0.4}, "O 2p": {"electrons_per_atom": 5.2, "centre_eV": -2.89, "lower_mark_eV": -5.6, "upper_mark_eV": -0.9}}, "shares_within_0.3_eV_of_the_valence_band_top_percent": {"O 2p": 57, "Pt 5d": 33, "Cu 3d": 5, "Ca 3d": 3, "the rest": 3}, "shares_within_0.3_eV_of_the_conduction_band_bottom_percent": {"Cu 3d": 56, "O 2p": 35, "Ca 3d": 3, "Pt 5d": 1, "the rest": 5}, "shares_of_the_highest_filled_state_percent": {"O 2p": 59, "Pt 5d": 28, "Cu 3d": 8, "Ca 3d": 3, "the rest": 2}, "shares_of_the_lowest_empty_state_percent": {"Cu 3d": 58, "O 2p": 32, "Ca 3d": 3, "Pt 5d": 1, "the rest": 6}, "other_spins_edge_below_the_valence_band_top_eV": 0.03, "other_spins_edge_above_the_conduction_band_bottom_eV": 1.54, "top_and_bottom_have_opposite_spins": true}, "ground_state": {"method": "r²SCAN", "program": "our DFT code", "energy_above_hull_meV_per_atom": 15, "magnetic_order": "ferromagnetic", "kind_of_order_is_decided_in_this_method": false}, "notes_on_the_results": {"notes": ["The remaining notes are on the crystal's structure and ground state.", "The magnetic order is undecided, since the lowest states are too close to rank with confidence.", "The gap depends on the order: in r²SCAN and on the same k-points, another state, with opposed spins and no net moment, has a gap that is 0.10 eV wider.", "Without a U, the gap in r²SCAN of a compound with moments on an open d shell can be several times too narrow."]}, "run_times": {"this_property": ["Our DFT code, r²SCAN single point with density of states, 2 runs (22 atoms, 4×4×4 k-mesh, 9×9×9 k-mesh for the density of states, spin-polarised): 2.3 to 2.5 min each on 16 vCPUs (AMD EPYC).", "Of these, the runs added for the analysis of the shells (methods run: r²SCAN) used 37 vCPU-minutes.", "Of these, the runs added for the analysis of the band edges (methods run: r²SCAN) used 41 vCPU-minutes.", "A calculation may also rest on runs that weren't added for it."]}}